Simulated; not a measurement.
{"formula": "CsZrBS4", "space_group": "P2_1/m", "property": "spin–orbit splittings at the band edges", "method": {"name": "r²SCAN with spin–orbit coupling", "program": "dft", "known_error": "In our tests on 11 semiconductors with no atom heavier than tellurium, r²SCAN's split-off energies were typically 5% under the measured ones (in Carrier and Wei, arXiv:cond-mat/0403409), while its gaps are usually too narrow, and its spin splittings have had only one test against measurement (Sakano et al., arXiv:1205.3005)."}, "notes": ["The bands, and so the gap, were made self-consistent with spin–orbit coupling, with no atom moved.", "The crystal has an inversion, which with time reversal keeps every level twofold, so no band's spins are split.", "Coordinates of k are in the reciprocal axes of the conventional cell.", "The remaining notes are on the crystal's structure and ground state.", "The gap in r²SCAN is typically 20 to 30% too narrow, by our tests."], "values": {"r²SCAN_gap_without_the_coupling_eV": 1.49, "r²SCAN_gap_with_the_coupling_eV": 1.49, "valence_top_at": "near k = (0.23, 0, 0.37)", "conduction_bottom_at": "zone-boundary point k = (0.5, 0, 0)", "valence_spin_splitting_meV": 0, "valence_spin_splitting_coefficient_α_eV_Å": 0, "conduction_spin_splitting_meV": 0, "conduction_spin_splitting_coefficient_α_eV_Å": 0}, "structure": {"cell": {"a": 5.843, "b": 6.416, "c": 9.066, "beta": 106.05}, "sites": [["Cs", "2e", 0.2228, 0.25, 0.4405], ["Zr", "2e", 0.6799, 0.25, 0.955], ["B", "2e", 0.1377, 0.25, 0.8485], ["S", "2e", 0.1291, 0.25, 0.0579], ["S", "2e", 0.8215, 0.25, 0.7138], ["S", "4f", 0.3235, 0.0095, 0.8145]], "relaxed_in": "r²SCAN", "starting_structure": "a calculated one from the Alexandria database"}, "ground_state": {"method": "r²SCAN", "program": "dft", "energy_above_hull_meV_per_atom": 29, "magnetic_order": "none"}, "notes_on_the_results": {"notes": ["Without the coupling, neither edge is a threefold level that lies clear of the other bands, so no split-off energy is given."]}, "run_times": {"this_property": ["r²SCAN+SOC single point with band energies (14 atoms, 30 k-points, with a search for the band edges over many further k-points): 11 s on 16 vCPUs (Intel Xeon)."]}}